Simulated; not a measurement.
{"formula": "FePt9Zn2", "space_group": "P4/mmm", "property": "plasma frequency and Fermi velocity", "method": {"name": "r²SCAN", "program": "The DFT code and BoltzTraP2 26.3.1", "known_error": "In our tests on 28 metals, its plasma frequencies missed the measured ones by 13% in the median and were mostly too high, most of all in the magnets Fe and FeSn, at 1.7 and 2.6 times the measured."}, "notes": ["BoltzTraP2 interpolated the bands from 7056 irreducible k-points. The sums over the Fermi surface are at 300 K, without spin–orbit coupling. The plasma frequency is Drude's, unscreened. All electrons are taken to have one mean free path λ, which isn't calculated. Correlations that make electrons heavier are left out.", "These are the figures of the magnetic order that is given, and can change much with that order.", "The remaining notes are on the crystal's structure and ground state.", "r²SCAN can give a metal moments that are too large, or that the real one lacks, and can choose the wrong order."], "caution": "The crystal's structure or ground state is in some doubt; see the notes after the results.", "structure": {"cell": {"a": 3.895, "c": 11.642}, "sites": [["Fe", "1a", 0, 0, 0], ["Pt", "1c", 0.5, 0.5, 0], ["Pt", "2e", 0, 0.5, 0.5], ["Pt", "2h", 0.5, 0.5, 0.3325], ["Pt", "4i", 0, 0.5, 0.1642], ["Zn", "2g", 0, 0, 0.3343]], "relaxed_in": "r²SCAN", "starting_structure": "a calculated one from the Alexandria database"}, "values": {"plasma_frequency_eV": 4.17, "rms_fermi_velocity_1e5_m_per_s": 3.51, "resistivity_times_mean_free_path_1e-16_ohm_m2": 11.3, "lowest_plasma_frequency_eV": 3.01, "highest_plasma_frequency_eV": 4.64, "resistivity_times_mean_free_path_along_best_axis_1e-16_ohm_m2": 9.2, "resistivity_times_mean_free_path_along_worst_axis_1e-16_ohm_m2": 20.6}, "ground_state": {"method": "r²SCAN", "program": "dft", "energy_above_hull_meV_per_atom": 0, "magnetic_order": "antiferromagnetic", "kind_of_order_is_decided_in_this_method": false}, "notes_on_the_results": {"notes": ["The plasma frequency is 4.64 eV in the ab plane and 3.01 along c, with a root mean square of 4.17. On their own k-mesh, these sums have 0.80 states per eV and atom at the Fermi level.", "The resistivity times λ is 9.20 × 10⁻¹⁶ Ω m² in the ab plane and 20.6 along c, with a harmonic mean of 11.3.", "The remaining notes are on the crystal's structure and ground state.", "The magnetic order is undecided, since the lowest states are too close to rank with confidence."]}, "run_times": {"this_property": ["r²SCAN single point with band energies, 62 runs (24 atoms, 324 k-points, spin-polarised): from 59 s (bands at 77 k-points) to 3.4 min (bands at 244 k-points) on 16 vCPUs, summing to 2.2 h.", "BoltzTraP2, band interpolation and Boltzmann transport, 6 runs (24 atoms, 36 bands): from 5 s (36 irreducible k-points) to 92 s (2,686 irreducible k-points) on 4 vCPUs (AMD EPYC), summing to 2.3 min.", "BoltzTraP2, band interpolation and Boltzmann transport (24 atoms, 36 bands, 7,056 irreducible k-points): 6.0 min on 32 vCPUs (AMD EPYC).", "Together these used 39 vCPU-hours."]}}